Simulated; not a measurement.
{"material": "amorphous SiO₂/largely crystalline HfO₂ with an oxide layer of 75% Mg and 25% Li", "family": "dipole layers between amorphous silica and largely crystalline hafnia", "design": {"dopant": "Mg", "codopant": "Li", "share": 25}, "added_cations_1e14_per_cm2": {"Li": 1.81, "Mg": 5.44}, "method": "Learned potentials made this structure. NEP89 quenched the two films, and PET-MAD relaxed them, and then, with every mass set to 25 u, melted the middle of the stack at 5000 K, held it at 3200 K for 4.5 ps, cooled it to 1400 K in 9 ps and then to 100 K, and relaxed it. r²SCAN at 500 eV (PAW, Γ point, dipole correction) then relaxed it for up to 12 steps, towards 0.12 eV/Å. Atoms tagged 0 stayed where the potentials put them, and those tagged 2 moved as one body. The undoped stacks' and crystalline oxides' values were calculated beforehand in the DFT code, with the same PAW files. A threshold shift is the vacuum step of a blank, which is the same stack with a layer of HfO₂, less this stack's.", "check_against_measurements": "This method missed its check: for six elements, differences between mean shifts were 0.32 V off, where 0.25 was allowed and predicting no change gives 0.44. That supports a large change's direction, and not its size. The other quantities are unchecked. No measured shift was compared for Li.", "limits": "There is no silicon channel, gate metal or fixed charge, and the layer was put at the interface by hand. The potentials have no explicit long-range electrostatics. PET-MAD's energies favour large dipoles more than r²SCAN's do, so it probably exaggerates differences between layers. The slab's free faces can set its gap. The melt's height is fixed by an assumed volume for each oxide, which the added thickness mostly repeats.", "note": "This is one small glass. Its step scatters from glass to glass by 0.6 to 1.2 V, depending on the layer, so only the mean of many is a prediction. A state's shares are as the DFT code divides it among the atoms, and another division would give other shares.", "zero_of_the_shifts": "The blank only adds HfO₂ to HfO₂, which should shift nothing, yet its vacuum step lies 0.26 ± 0.05 V from that of the stack with no layer, for an unknown cause. So the zero of these shifts is unsure by about that much, and those from the blank were mostly more negative than the measured ones.", "threshold_shift_of_all_cells_V": {"mean": -0.521, "standard_error": 0.086, "cells": 126, "mean_from_the_stack_with_no_layer": -0.262}, "r2SCAN": {"vacuum_step_hafnia_less_silica_eV": 0.204, "slab_gap_eV": 3.826, "highest_filled_state_shares": {"O": 0.96, "Si": 0.0, "Hf": 0.04, "Mg": 0.0, "Li": 0.0}, "lowest_empty_state_shares": {"O": 0.68, "Si": 0.22, "Hf": 0.01, "Mg": 0.07, "Li": 0.01}, "threshold_shift_V": -1.573, "largest_force_left_eV_per_angstrom": 0.111, "dopants": {"Li": {"effective_coordination_number": 3.65, "oxygen_bond_angstrom": 2.018, "share_of_its_oxygens_on_Si": 0.62, "share_of_its_oxygens_on_Hf": 0.38}, "Mg": {"effective_coordination_number": 4.05, "oxygen_bond_angstrom": 2.009, "share_of_its_oxygens_on_Si": 0.53, "share_of_its_oxygens_on_Hf": 0.68}}, "Si_O_Si_bridges": 43, "oxygens_on_one_Si": 10, "O_O_bonds": 0}, "structure_from_the_learned_potentials": {"cell_angstrom": [10.5, 10.5, 28.0], "elements": "O O Si O O O O Si Si O O Si O O O Si O O Si Si Si O O Si O O O Si O O Si Si O O O O O Si Si O O O Si Si O O Si O O Si O O O O O O O O O Si O Si Si O O O O Si Si O O Si Hf O O O Hf Hf O O O Hf O Hf O Hf Hf O O Hf Hf O O O O Hf O O O O Hf Hf O Hf Hf O O O O O O O O O Hf Hf Hf Hf O O O O O Hf O O Hf O O O O Hf O O O Hf Hf O O O Hf O O O O O Mg Mg Li Mg O O Li Mg O Mg O O Mg", "tags": "100010111010110001101101111100110011101101010001000101011110010100001000112212121111212222222122211212122112112211121222122111111112122211221221111111111111111", "positions_angstrom": [[9.428, 1.128, 11.306], [0.514, 7.755, 8.069], [7.578, 5.099, 6.107], [5.448, 2.96, 7.462], [10.299, 9.279, 10.41], [6.96, 9.418, 5.89], [2.842, 4.423, 14.332], [1.395, 1.396, 13.96], [2.674, 0.528, 9.549], [1.35, 4.02, 5.523], [1.866, 0.038, 13.141], [0.034, 3.964, 6.507], [1.182, 1.07, 9.909], [4.575, 0.021, 13.3], [3.249, 5.728, 5.753], [6.077, 6.374, 8.361], [7.47, 6.648, 5.534], [9.803, 6.636, 9.733], [10.215, 0.406, 10.092], [3.808, 7.034, 6.517], [7.902, 1.048, 12.005], [7.719, 2.503, 12.607], [5.039, 7.69, 5.688], [7.042, 6.583, 11.475], [0.248, 4.712, 13.365], [7.958, 8.922, 9.594], [6.862, 0.464, 10.854], [4.121, 3.876, 15.263], [6.71, 7.757, 7.794], [0.316, 5.029, 7.699], [6.668, 9.932, 9.601], [3.266, 10.169, 12.418], [4.504, 6.445, 7.891], [2.979, 3.756, 7.594], [7.268, 5.329, 12.378], [3.374, 0.368, 10.976], [0.771, 0.307, 17.052], [4.164, 3.02, 8.418], [1.781, 4.204, 13.108], [5.926, 7.716, 12.082], [4.05, 3.232, 5.27], [1.919, 5.844, 9.461], [5.555, 2.891, 5.855], [9.184, 8.077, 10.272], [9.461, 0.794, 8.701], [3.743, 1.508, 8.827], [9.966, 0.881, 7.172], [5.293, 9.026, 9.95], [0.534, 10.145, 6.859], [2.902, 4.169, 6.003], [2.411, 9.718, 8.598], [6.539, 6.333, 9.933], [6.595, 4.036, 5.343], [4.832, 2.47, 14.815], [0.008, 2.388, 6.895], [8.446, 0.005, 16.836], [4.07, 6.577, 10.592], [2.487, 4.801, 11.759], [8.465, 7.46, 11.629], [0.559, 6.25, 8.71], [9.084, 4.483, 5.942], [4.624, 7.999, 11.065], [1.488, 8.949, 7.513], [4.105, 4.059, 9.733], [8.576, 0.774, 6.362], [6.12, 1.372, 5.68], [6.996, 5.216, 7.643], [7.029, 0.372, 6.616], [3.147, 5.258, 10.361], [2.605, 8.134, 6.627], [6.599, 0.377, 8.24], [6.583, 7.89, 6.17], [9.712, 0.17, 18.48], [3.068, 9.1, 19.024], [6.607, 5.531, 22.722], [1.688, 0.283, 20.916], [4.571, 3.818, 18.64], [2.799, 9.03, 21.197], [0.297, 5.755, 18.338], [9.465, 3.781, 20.717], [7.814, 2.249, 15.416], [1.787, 2.062, 17.334], [5.646, 2.071, 19.001], [9.856, 3.971, 18.636], [4.165, 2.033, 22.686], [4.386, 7.162, 18.522], [0.213, 0.279, 22.303], [4.218, 0.283, 20.722], [9.414, 2.032, 22.677], [2.802, 2.032, 21.206], [8.049, 5.53, 21.194], [9.412, 5.535, 22.673], [6.609, 9.026, 22.722], [3.036, 2.207, 19.021], [1.356, 2.031, 22.73], [5.464, 0.277, 22.306], [4.216, 3.78, 20.722], [2.368, 1.585, 15.224], [5.823, 0.537, 16.983], [6.935, 3.778, 20.915], [6.893, 8.951, 17.05], [5.462, 7.277, 22.3], [0.293, 8.699, 18.194], [5.463, 3.778, 22.307], [8.051, 2.029, 21.199], [3.2, 9.248, 15.492], [3.13, 5.428, 19.064], [1.686, 3.78, 20.916], [8.396, 5.526, 19.174], [8.314, 9.061, 19.031], [9.463, 7.279, 20.71], [6.935, 0.279, 20.912], [0.293, 2.063, 18.745], [5.33, 4.983, 15.098], [6.807, 5.49, 16.624], [0.21, 3.78, 22.305], [4.42, 0.357, 15.393], [2.799, 5.532, 21.2], [1.355, 5.533, 22.724], [9.467, 0.284, 20.715], [0.652, 3.699, 16.781], [4.213, 7.278, 20.716], [6.608, 2.027, 22.726], [4.632, 0.362, 18.73], [8.319, 1.762, 18.999], [8.458, 3.855, 17.295], [7.185, 2.091, 17.371], [5.645, 5.583, 18.59], [5.569, 9.001, 18.589], [3.326, 0.489, 17.23], [3.398, 3.835, 16.795], [0.21, 7.28, 22.297], [8.133, 7.258, 16.983], [1.682, 7.281, 20.905], [4.165, 9.028, 22.672], [8.049, 9.029, 21.192], [2.098, 9.18, 17.252], [7.914, 10.407, 13.17], [6.933, 7.28, 20.904], [1.357, 9.027, 22.722], [9.406, 7.232, 18.598], [9.414, 9.031, 22.667], [4.164, 5.533, 22.677], [8.106, 4.985, 14.988], [5.978, 3.658, 17.115], [2.837, 7.184, 17.116], [6.268, 9.395, 13.308], [8.953, 5.513, 13.335], [9.945, 2.592, 12.617], [8.67, 0.612, 14.899], [10.323, 1.531, 14.315], [1.607, 2.595, 12.838], [4.098, 7.575, 15.579], [6.778, 3.46, 14.129], [5.603, 7.236, 16.725], [1.959, 5.371, 17.396], [6.088, 9.408, 15.206], [3.447, 8.592, 12.0], [9.439, 3.543, 15.59]]}, "structure_after_r2SCAN": {"cell_angstrom": [10.5, 10.5, 28.0], "elements": "O O Si O O O O Si Si O O Si O O O Si O O Si Si Si O O Si O O O Si O O Si Si O O O O O Si Si O O O Si Si O O Si O O Si O O O O O O O O O Si O Si Si O O O O Si Si O O Si Hf O O O Hf Hf O O O Hf O Hf O Hf Hf O O Hf Hf O O O O Hf O O O O Hf Hf O Hf Hf O O O O O O O O O Hf Hf Hf Hf O O O O O Hf O O Hf O O O O Hf O O O Hf Hf O O O Hf O O O O O Mg Mg Li Mg O O Li Mg O Mg O O Mg", "tags": "100010111010110001101101111100110011101101010001000101011110010100001000112212121111212222222122211212122112112211121222122111111112122211221221111111111111111", "positions_angstrom": [[9.503, 1.117, 11.297], [0.514, 7.755, 8.069], [7.578, 5.099, 6.107], [5.448, 2.96, 7.462], [10.363, 9.288, 10.359], [6.96, 9.418, 5.89], [2.982, 4.141, 14.312], [1.572, 1.154, 13.946], [2.705, 0.512, 9.563], [1.35, 4.02, 5.523], [1.963, -0.212, 13.116], [0.034, 3.964, 6.507], [1.222, 1.092, 9.89], [4.713, -0.228, 13.229], [3.249, 5.728, 5.753], [6.077, 6.374, 8.361], [7.47, 6.648, 5.534], [9.803, 6.642, 9.724], [10.263, 0.411, 10.068], [3.808, 7.034, 6.517], [7.986, 0.975, 12.004], [7.785, 2.415, 12.631], [5.039, 7.69, 5.688], [7.154, 6.575, 11.422], [0.346, 4.322, 13.362], [8.061, 8.966, 9.412], [6.95, 0.399, 10.842], [4.265, 3.567, 15.233], [6.71, 7.757, 7.794], [0.316, 5.029, 7.699], [6.729, 9.9, 9.574], [3.368, 10.001, 12.372], [4.504, 6.445, 7.891], [2.979, 3.756, 7.594], [7.517, 5.302, 12.23], [3.427, 0.294, 10.967], [1.016, -0.076, 16.992], [4.164, 3.02, 8.418], [1.915, 3.939, 13.097], [5.946, 7.57, 12.077], [4.05, 3.232, 5.27], [1.904, 5.814, 9.486], [5.555, 2.891, 5.855], [9.217, 8.123, 10.198], [9.461, 0.794, 8.701], [3.743, 1.508, 8.827], [9.966, 0.881, 7.172], [5.392, 8.95, 9.954], [0.534, 10.145, 6.859], [2.902, 4.169, 6.003], [2.411, 9.718, 8.598], [6.57, 6.322, 9.907], [6.595, 4.036, 5.343], [4.989, 2.166, 14.78], [0.008, 2.388, 6.895], [8.713, -0.405, 16.77], [4.115, 6.472, 10.548], [2.507, 4.679, 11.761], [8.42, 7.641, 11.534], [0.559, 6.25, 8.71], [9.084, 4.483, 5.942], [4.694, 7.884, 11.024], [1.488, 8.949, 7.513], [4.11, 4.018, 9.732], [8.576, 0.774, 6.362], [6.12, 1.372, 5.68], [6.996, 5.216, 7.643], [7.029, 0.372, 6.616], [3.14, 5.198, 10.371], [2.605, 8.134, 6.627], [6.599, 0.377, 8.24], [6.583, 7.89, 6.17], [9.977, -0.232, 18.425], [3.338, 8.706, 18.948], [6.92, 5.132, 22.661], [2.001, -0.116, 20.855], [4.834, 3.437, 18.581], [3.112, 8.63, 21.137], [0.557, 5.373, 18.265], [9.778, 3.382, 20.656], [7.988, 1.818, 15.394], [2.026, 1.68, 17.3], [5.929, 1.699, 18.947], [10.128, 3.581, 18.57], [4.478, 1.634, 22.625], [4.638, 6.812, 18.464], [0.526, -0.12, 22.242], [4.531, -0.116, 20.661], [9.727, 1.633, 22.616], [3.115, 1.633, 21.146], [8.362, 5.131, 21.133], [9.725, 5.136, 22.612], [6.922, 8.626, 22.661], [3.339, 1.801, 18.958], [1.669, 1.632, 22.669], [5.777, -0.122, 22.246], [4.529, 3.38, 20.662], [2.565, 1.273, 15.189], [6.064, 0.156, 16.937], [7.248, 3.379, 20.854], [7.14, 8.593, 16.997], [5.776, 6.878, 22.239], [0.556, 8.288, 18.1], [5.776, 3.38, 22.247], [8.364, 1.63, 21.139], [3.447, 8.877, 15.406], [3.413, 5.048, 19.006], [1.999, 3.382, 20.856], [8.663, 5.128, 19.095], [8.594, 8.665, 18.967], [9.776, 6.88, 20.65], [7.248, -0.12, 20.852], [0.577, 1.67, 18.719], [5.439, 4.702, 15.114], [6.994, 5.162, 16.607], [0.524, 3.381, 22.244], [4.641, -0.012, 15.355], [3.112, 5.133, 21.139], [1.668, 5.134, 22.663], [9.78, -0.115, 20.654], [0.881, 3.295, 16.736], [4.526, 6.879, 20.655], [6.921, 1.628, 22.665], [4.882, 0.002, 18.669], [8.599, 1.336, 18.947], [8.718, 3.409, 17.256], [7.43, 1.714, 17.362], [5.904, 5.222, 18.503], [5.841, 8.64, 18.548], [3.562, 0.103, 17.159], [3.596, 3.472, 16.767], [0.523, 6.881, 22.236], [8.366, 6.871, 16.917], [1.995, 6.882, 20.844], [4.478, 8.629, 22.612], [8.362, 8.63, 21.131], [2.346, 8.79, 17.187], [8.06, 10.281, 13.099], [7.246, 6.88, 20.844], [1.67, 8.628, 22.661], [9.663, 6.835, 18.537], [9.728, 8.632, 22.607], [4.477, 5.134, 22.617], [8.209, 4.532, 14.972], [6.217, 3.279, 17.03], [3.094, 6.809, 17.051], [6.462, 9.194, 13.229], [9.017, 5.024, 13.331], [10.152, 2.406, 12.638], [8.891, 0.243, 14.862], [10.498, 1.322, 14.306], [1.828, 2.329, 12.802], [4.317, 7.147, 15.5], [6.862, 3.025, 14.304], [5.832, 6.919, 16.665], [2.224, 5.015, 17.36], [6.339, 9.096, 15.118], [3.46, 8.456, 11.877], [9.652, 3.096, 15.536]]}, "run_times": ["melt and quench of 2 cells with the learned potential PET-MAD, 64 runs (159 atoms): 2,486 to 4,878 s each on 4 vCPUs (AMD EPYC, Intel Xeon).", "r²SCAN relaxation, 127 runs (159 atoms): 87 to 1,360 s each on 16 vCPUs (AMD EPYC, Intel Xeon).", "HSE06 single point, 4 runs (159 atoms): 569 to 758 s each on 16 vCPUs (Intel Xeon)."]}